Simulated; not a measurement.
{"formula": "MgHgSi2As4", "space_group": "I-4", "property": "infrared spectrum", "method": {"name": "r²SCAN, from the harmonic vibrations at Γ and the Born charges", "program": "dft", "known_error": "In our tests of r²SCAN on 200 measured infrared and Raman lines of 41 crystals, half of the frequencies were within 1.6% and nine in ten within 7%, soft ones worst, but no intensity was compared with a measurement."}, "notes": ["By symmetry, the optical modes are 3A, seen in Raman spectra alone; and 6B + 6E, seen in both Raman and infrared spectra.", "Only a few kinds of bond are examined in naming a mode's motion, so it may also stretch others.", "The lines are at their harmonic, transverse frequencies. Stability away from Γ wasn't calculated. Intensities are areas, averaged over directions and for a mole of the formula as it's written. A relative one has the largest as 100, and is null where symmetry forbids the line. Brackets give the direction of the field that is absorbed. Only the main shares of the kinetic energy are given.", "The values leave out spin–orbit coupling."], "caution": "The crystal's structure or ground state is in some doubt; see the notes after the results.", "values": {"infrared_active_lines": 12, "strongest_line_cm-1": 388, "its_intensity_km_per_mol": 983, "total_intensity_km_per_mol": 2212, "highest_polar_longitudinal_frequency_cm-1": 403, "lines": [{"frequency_cm-1": 48, "symmetry": "E (⊥ c)", "relative_intensity": 2, "raman_active": true, "kinetic_energy": "As 44%, Hg 43%"}, {"frequency_cm-1": 54, "symmetry": "B (∥ c)", "relative_intensity": 1, "raman_active": true, "kinetic_energy": "Hg 56%, As 30%"}, {"frequency_cm-1": 125, "symmetry": "E (⊥ c)", "relative_intensity": 4, "raman_active": true, "kinetic_energy": "As 71%"}, {"frequency_cm-1": 127, "symmetry": "B (∥ c)", "relative_intensity": 0, "raman_active": true, "kinetic_energy": "As 59%, Mg 30%"}, {"frequency_cm-1": 167, "symmetry": "E (⊥ c)", "relative_intensity": 11, "raman_active": true, "kinetic_energy": "As 78%, Hg 15%"}, {"frequency_cm-1": 179, "symmetry": "A", "relative_intensity": null, "raman_active": true, "kinetic_energy": "As 100%"}, {"frequency_cm-1": 190, "symmetry": "B (∥ c)", "relative_intensity": 7, "raman_active": true, "kinetic_energy": "As 86%"}, {"frequency_cm-1": 194, "symmetry": "A", "relative_intensity": null, "raman_active": true, "kinetic_energy": "As 100%"}, {"frequency_cm-1": 220, "symmetry": "A", "relative_intensity": null, "raman_active": true, "kinetic_energy": "As 100%"}, {"frequency_cm-1": 283, "symmetry": "B (∥ c)", "relative_intensity": 12, "raman_active": true, "kinetic_energy": "Mg 62%, As 38%"}, {"frequency_cm-1": 292, "symmetry": "E (⊥ c)", "relative_intensity": 34, "raman_active": true, "kinetic_energy": "Mg 79%, As 18%"}, {"frequency_cm-1": 364, "symmetry": "B (∥ c)", "relative_intensity": 47, "raman_active": true, "kinetic_energy": "Si 75%, As 24%", "motion": "stretches Si–As"}, {"frequency_cm-1": 369, "symmetry": "E (⊥ c)", "relative_intensity": 5, "raman_active": true, "kinetic_energy": "Si 82%, As 18%", "motion": "stretches Si–As"}, {"frequency_cm-1": 386, "symmetry": "B (∥ c)", "relative_intensity": 2, "raman_active": true, "kinetic_energy": "Si 89%", "motion": "stretches Si–As"}, {"frequency_cm-1": 388, "symmetry": "E (⊥ c)", "relative_intensity": 100, "raman_active": true, "kinetic_energy": "Si 79%, As 20%", "motion": "stretches Si–As"}]}, "structure": {"cell": {"a": 5.901, "c": 10.878}, "sites": [["Mg", "2a", 0, 0, 0], ["Hg", "2c", 0, 0.5, 0.25], ["Si", "2b", 0, 0, 0.5], ["Si", "2d", 0, 0.5, 0.75], ["As", "8g", 0.2115, 0.2543, 0.6225]], "relaxed_in": "r²SCAN", "starting_structure": "a calculated one from the Open Quantum Materials Database"}, "ground_state": {"method": "r²SCAN", "program": "dft", "energy_above_hull_meV_per_atom": 17, "magnetic_order": "none"}, "notes_on_the_results": {"notes": ["The Born charges, as means over directions and each element's atoms, are 1.97 for Mg, 2.53 for Hg, 2.04 for Si and −2.15 for As. A line's dipole needn't follow from the mean Born charges, since their principal values run from 1.62 to 2.62 for Si.", "The remaining notes are on the crystal's structure and ground state.", "Without spin–orbit coupling, a narrow gap in r²SCAN of a compound of Sb, Te, Hg or Tl can be too wide as well as too narrow."]}, "run_times": {"this_property": ["r²SCAN DFPT Γ-point phonons, permittivity and Born charges with their ground state (8 atoms, 128 k-points, 9×9×9 k-mesh for the density and further k-points of its own for the field's response): 1.9 min on 16 vCPUs (AMD EPYC)."]}}